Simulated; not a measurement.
{"formula": "MnOsSb2O6", "space_group": "P2_1/c", "property": "relaxed structure and formation energy", "method": {"name": "r²SCAN+U (U = 1.7 eV on Mn)", "program": "dft", "known_error": "On oxides and halides with a U in our tests, it missed measured formation enthalpies by 0.03 eV per atom and volumes by 1% on average. Its competing phases and elements may have used any of our builds. Put on one zero, their energies agreed within 0.13 meV per atom in nine of ten, but about one magnetic run in fifty ended in another state."}, "notes": ["A learned potential took the relaxation's first steps, and DFT finished it. No distortion of lower symmetry was looked for, except any that an order of spins or orbitals brings, so the crystal may be unstable against one.", "The values with spin–orbit coupling rest on a further run, with no atom moved and the spins started along c. All the others leave it out.", "The hull is built from a list of measured and predicted phases of these elements, in the same method. Most of those were relaxed by a learned potential and then loosely by DFT, which in a few left the potential's cell as it was.", "The energies of the metals with a U, and of O₂, F₂ and Cl₂, each have a shift that is fitted to measured formation enthalpies.", "A label such as O1 counts that element's sites, in the structure's order.", "Our list of phases has no other structure of this formula, so none was compared.", "The magnetic orders were compared without spin–orbit coupling, which is strong on Os, and can change which is lowest.", "r²SCAN+U can choose the wrong magnetic order, or give one to a crystal that really has none."], "caution": "Some of these results are doubtful; see the notes after them.", "values": {"formation_energy_eV_per_atom": -1.335, "energy_above_hull_meV_per_atom": 277, "band_gap_eV": 0.41, "gap_is_direct": false, "least_direct_gap_eV": 0.51, "density_g_per_cm3": 7.79, "volume_Å3_per_atom": 12.47, "magnetic_order": "ferrimagnetic", "kind_of_order_is_decided_in_this_method": true, "net_moment_μB_per_formula_unit": 3.0, "formation_energy_with_spin_orbit_eV_per_atom": -1.331, "band_gap_with_spin_orbit_eV": 0.35, "dimensions_of_bonding": 3, "is_polar": false, "nearest_neighbours_Å": {"Os–O": 1.98, "Sb–O": 2.02, "Mn–O": 2.16}, "neighbours": {"Mn": "6 O (2 at 2.16, 2 at 2.25 and 2 at 2.37 Å) [MnO₆ octahedron, angles 82 to 98°]", "Os": "6 O (2 at 1.98, 2 at 2.04 and 2 at 2.09 Å) [OsO₆ octahedron, angles 81 to 99°]", "Sb": "7 O (3 at 2.02 to 2.16 and 4 at 2.48 to 2.82 Å) [1 more O at 3.05 Å]", "O1": "2 Sb at 2.02 and 2.75 Å, 1 Os at 2.04 Å and 1 Mn at 2.16 Å", "O2": "2 Sb at 2.08 and 2.48 Å, 1 Os at 2.09 Å and 1 Mn at 2.25 Å", "O3": "1 Os at 1.98 Å, 3 Sb (1 at 2.16, 1 at 2.81 and 1 at 2.82 Å) and 1 Mn at 2.37 Å"}, "shortest_distances_of_other_pairs_Å": {"Os–Sb": 3.19, "Mn–Sb": 3.25, "Sb–Sb": 3.72, "Mn–Os": 3.83}, "lowest_mixture_of_other_formulas": [{"formula": "MnSb2O6", "space_group": "P321", "share_of_atoms": 0.9, "formation_energy_eV_per_atom": -1.791, "structure_is_from": "the Materials Project"}, {"formula": "Os", "share_of_atoms": 0.1}], "energy_above_that_mixture_meV_per_atom": 277}, "structure": {"cell": {"a": 5.367, "b": 6.067, "c": 9.377, "beta": 125.26}, "sites": [["Mn", "2a", 0, 0, 0], ["Os", "2d", 0.5, 0, 0.5], ["Sb", "4e", 0.2611, 0.028, 0.7418], ["O", "4e", 0.106, 0.045, 0.2577], ["O", "4e", 0.1982, 0.6609, 0.0382], ["O", "4e", 0.4262, 0.2061, 0.0617]], "relaxed_in": "r²SCAN+U (U = 1.7 eV on Mn)", "before_relaxation": {"source": "a calculated one from the Open Quantum Materials Database", "space_group": "P2_1/c", "cell": {"a": 5.384, "b": 5.947, "c": 9.373, "beta": 125.01}, "sites": [["Mn", "2a", 0, 0, 0], ["Os", "2d", 0.5, 0, 0.5], ["Sb", "4e", 0.2584, 0.0436, 0.7402], ["O", "4e", 0.1089, 0.0463, 0.2584], ["O", "4e", 0.1988, 0.663, 0.0368], ["O", "4e", 0.4149, 0.2013, 0.0595]]}}, "notes_on_the_results": {"notes": ["Through its 6 O, Mn shares faces with 2 Sb, edges with 2 Sb, and corners with 6 Os and 4 Sb. Through its 6 O, Os shares edges with 6 Sb, and corners with 6 Mn and 2 Sb. Through its 7 O, Sb shares a face with 1 Mn, edges with 1 Mn, 3 Os and 2 Sb, and corners with 2 Mn, 1 Os and 6 Sb.", "The formation energy is relative to Mn's fitted energy, hcp Os, rhombohedral Sb and O₂'s fitted energy.", "Occupations of the d shells' natural orbitals, out of 1 for each spin, with U = 1.7 eV on Mn: Mn, majority 1.00 × 2, 0.99 × 2, 0.98 and minority 0.10, 0.08, 0.03 × 2, 0.02.", "The electrons with a U may settle in several states, and this is the lowest that a search found in this cell.", "The band gap is indirect, from a point near k = (0.16, 0, 0.15) to the zone-boundary point k = (0.5, 0.5, −0.5). Both edges of the gap belong to the majority spin. The least direct gap within one spin lies at a point near k = (0.17, 0, 0.09). Here k is in the reciprocal axes of the conventional cell.", "Spin–orbit coupling changes the gap by at most a third, and on average narrows the direct gaps by under a third of the least one, so the bands are taken not to be inverted by it.", "The crystal has moments on Os, which has no U, and in our tests on such compounds the gap in r²SCAN+U was typically a third of HSE06's."]}, "run_times": {"relaxation_and_ground_state": ["The learned potential PET-OMat, first guess at the structure, which DFT may not use (20 atoms): 13 s on 4 vCPUs (AMD EPYC).", "r²SCAN+U single point, 8 runs (20 atoms, spin-polarised): from 15 s (24 k-points, light settings) to 40 s (36 k-points) on 4 vCPUs (Intel Xeon), summing to 3.5 min.", "r²SCAN+U single point, 15 runs (spin-polarised): from 8 s (40 atoms, 24 k-points, light settings) to 45 s (40 atoms, 72 k-points) on 16 vCPUs, summing to 4.6 min.", "r²SCAN+U search for the lowest filling of the orbitals, 2 runs (20 atoms, 12 k-points, spin-polarised, light settings): 20 to 71 s each on 4 vCPUs (Intel Xeon).", "r²SCAN+U relaxation, 3 runs (spin-polarised): from 18 s (20 atoms, 72 k-points, 9 steps) to 99 s (40 atoms, 40 k-points, 9 steps) on 16 vCPUs, summing to 2.6 min.", "r²SCAN+U single point with band energies, 4 runs (20 atoms, spin-polarised): from 18 s (48 k-points, bands at 18 k-points) to 47 s (144 k-points, bands at 165 k-points) on 16 vCPUs (Intel Xeon), summing to 2.3 min.", "r²SCAN+U+SOC single point with band energies, 2 runs (20 atoms, 48 k-points): 42 s (with a search for the band edges over many further k-points) and 44 s (bands at 18 k-points) on 16 vCPUs (Intel Xeon).", "Together these used 3.3 vCPU-hours."]}}